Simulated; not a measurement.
{"material": "amorphous SiO₂/largely crystalline HfO₂ with an oxide layer of 50% Be and 50% Tm", "family": "dipole layers between amorphous silica and largely crystalline hafnia", "design": {"dopant": "Be", "codopant": "Tm", "share": 50}, "added_cations_1e14_per_cm2": {"Be": 3.63, "Tm": 3.63}, "method": "Learned potentials made this structure. NEP89 quenched the two films, and PET-MAD relaxed them, and then, with every mass set to 25 u, melted the middle of the stack at 5000 K, held it at 3200 K for 4.5 ps, cooled it to 1400 K in 9 ps and then to 100 K, and relaxed it. r²SCAN in our DFT code at 500 eV (PAW, Γ point, dipole correction) then relaxed it for up to 12 steps, towards 0.12 eV/Å. Atoms tagged 0 stayed where the potentials put them, and those tagged 2 moved as one body. The undoped stacks' and crystalline oxides' values were calculated beforehand in our DFT code, with the same PAW files. A threshold shift is the vacuum step of a blank, which is the same stack with a layer of HfO₂, less this stack's. The learned potential is poor for open 4f shells, so it melted Lu in place of Tm, and only the DFT relaxation tells the two apart. There Tm is trivalent, with its 4f electrons held in the core, so their levels are left out of the gap.", "check_against_measurements": "This method missed its check: for six elements, differences between mean shifts were 0.32 V off, where 0.25 was allowed and predicting no change gives 0.44. That supports a large change's direction, and not its size. The other quantities are unchecked. No measured shift was compared for Be. No measured shift was compared for Tm.", "limits": "There is no silicon channel, gate metal or fixed charge, and the layer was put at the interface by hand. The potentials have no explicit long-range electrostatics. PET-MAD's energies favour large dipoles more than r²SCAN's do, so it probably exaggerates differences between layers. The slab's free faces can set its gap. The melt's height is fixed by an assumed volume for each oxide, which the added thickness mostly repeats.", "note": "This is one small glass. Its step scatters from glass to glass by 0.6 to 1.2 V, depending on the layer, so only the mean of many is a prediction. A state's shares are as our DFT code divides it among the atoms, and another division would give other shares.", "caution": "Some of these results are doubtful; see the notes after them.", "zero_of_the_shifts": "The blank only adds HfO₂ to HfO₂, which should shift nothing, yet its vacuum step lies 0.26 ± 0.05 V from that of the stack with no layer, for an unknown cause. So the zero of these shifts is unsure by about that much, and those from the blank were mostly more negative than the measured ones. This layer's mean shift is negative from the blank and positive from the stack with no layer, so the calculation doesn't show which way it moves a threshold.", "threshold_shift_of_all_cells_V": {"mean": -0.06, "standard_error": 0.083, "cells": 127, "mean_from_the_stack_with_no_layer": 0.203}, "r2SCAN": {"vacuum_step_hafnia_less_silica_eV": -0.814, "slab_gap_eV": 3.674, "highest_filled_state_shares": {"O": 0.95, "Si": 0.0, "Hf": 0.05, "Tm": 0.0, "Be": 0.0}, "lowest_empty_state_shares": {"O": 0.43, "Si": 0.0, "Hf": 0.56, "Tm": 0.0, "Be": 0.0}, "threshold_shift_V": -0.745, "largest_force_left_eV_per_angstrom": 0.104, "dopants": {"Be": {"effective_coordination_number": 3.28, "oxygen_bond_angstrom": 1.594, "share_of_its_oxygens_on_Si": 0.17, "share_of_its_oxygens_on_Hf": 0.67}, "Tm": {"effective_coordination_number": 5.31, "oxygen_bond_angstrom": 2.201, "share_of_its_oxygens_on_Si": 0.44, "share_of_its_oxygens_on_Hf": 0.5}}, "Si_O_Si_bridges": 42, "oxygens_on_one_Si": 12, "O_O_bonds": 0}, "structure_from_the_learned_potentials": {"cell_angstrom": [10.5, 10.5, 28.0], "elements": "O O Si O O O O Si Si O O Si O O O Si O O Si Si Si O O Si O O O Si O O Si Si O O O O O Si Si O O O Si Si O O Si O O Si O O O O O O O O O Si O Si Si O O O O Si Si O O Si O Hf O Hf O Hf Hf O O Hf Hf O O O O Hf O O O O O O O Hf O Hf O Hf O Hf O O Hf O O Hf O O O Hf O Hf O O O O O Hf O O O Hf O O O O Hf Hf O Hf Hf Hf O O O Hf O O O O O Hf O Tm O Be O O Be O O Tm Be Tm Be Tm O O O O", "tags": "011101000101001110010010000011001100010010101110111010100001101011110111112211121121222211222112111112122111222222221111121112121221121222211222111111111111111111", "positions_angstrom": [[2.293, 9.936, 6.978], [8.026, 0.491, 9.537], [4.064, 7.485, 11.234], [2.754, 5.178, 10.685], [10.026, 10.475, 7.183], [9.268, 4.928, 11.238], [7.614, 9.796, 5.874], [3.198, 8.731, 6.383], [0.568, 2.601, 8.451], [5.678, 0.453, 10.583], [9.346, 1.275, 5.086], [4.395, 10.392, 11.352], [1.461, 1.271, 8.459], [9.196, 4.045, 5.218], [5.53, 5.471, 14.843], [6.454, 6.382, 9.567], [7.892, 9.177, 12.649], [6.15, 9.936, 8.03], [1.002, 10.329, 7.877], [7.79, 4.213, 11.249], [3.392, 6.002, 7.26], [3.493, 7.612, 7.536], [7.187, 6.608, 12.414], [0.441, 7.893, 5.583], [5.853, 1.203, 6.068], [0.282, 7.858, 7.225], [1.754, 5.787, 7.326], [6.083, 5.442, 6.525], [7.424, 7.626, 10.097], [2.659, 4.343, 13.357], [0.398, 6.431, 8.035], [9.341, 2.633, 6.007], [6.949, 4.916, 10.08], [3.221, 2.703, 10.384], [2.081, 8.043, 5.311], [0.166, 2.857, 6.909], [4.703, 9.292, 5.902], [2.954, 4.033, 9.534], [6.062, 10.117, 6.413], [10.09, 9.16, 5.002], [3.785, 0.724, 12.601], [6.029, 2.026, 8.529], [1.967, 7.226, 16.009], [9.2, 10.286, 5.778], [0.908, 9.398, 9.212], [1.425, 3.834, 8.978], [1.941, 9.251, 10.429], [9.614, 5.577, 7.439], [1.323, 9.655, 11.845], [2.509, 5.465, 12.243], [9.675, 2.608, 9.222], [6.267, 6.156, 7.968], [3.568, 6.666, 12.544], [4.55, 5.86, 6.058], [3.122, 10.408, 10.296], [10.116, 6.56, 5.071], [7.469, 5.895, 5.752], [5.995, 3.833, 6.529], [8.076, 2.392, 6.986], [6.443, 0.579, 9.17], [4.733, 8.862, 11.78], [9.087, 5.544, 5.863], [8.943, 1.623, 10.236], [3.85, 4.76, 8.229], [0.889, 5.953, 12.328], [2.707, 7.848, 10.406], [5.018, 6.706, 10.223], [10.248, 6.206, 11.134], [6.465, 2.39, 7.011], [7.938, 2.586, 11.054], [0.322, 6.453, 9.642], [7.886, 7.824, 11.705], [6.563, 4.371, 19.372], [7.018, 2.331, 13.876], [4.759, 0.56, 20.989], [8.251, 1.822, 22.568], [6.074, 0.544, 14.441], [1.258, 5.364, 18.793], [3.725, 9.318, 17.668], [6.497, 2.973, 22.996], [8.312, 1.901, 18.319], [5.385, 7.022, 16.126], [9.997, 4.408, 21.465], [7.079, 4.048, 12.683], [4.758, 5.81, 20.983], [10.004, 0.532, 22.942], [1.247, 0.566, 20.984], [4.753, 7.07, 22.565], [4.348, 7.272, 18.046], [8.683, 7.392, 18.499], [10.006, 8.223, 22.994], [8.254, 8.538, 21.181], [4.756, 8.537, 21.176], [6.491, 6.022, 17.484], [3.659, 0.624, 16.854], [4.752, 1.822, 22.568], [8.705, 0.973, 14.033], [4.859, 5.384, 18.701], [9.638, 5.075, 14.442], [3.883, 4.347, 15.03], [3.342, 6.403, 15.61], [1.248, 1.823, 22.566], [1.347, 6.734, 17.445], [1.248, 3.29, 21.175], [1.25, 7.073, 22.561], [2.678, 9.824, 19.271], [8.379, 9.79, 16.553], [3.083, 2.459, 17.63], [6.507, 0.532, 22.939], [4.75, 3.284, 21.173], [3.0, 5.78, 22.927], [10.004, 9.66, 21.468], [8.246, 5.816, 20.984], [2.999, 4.403, 21.462], [8.248, 3.289, 21.177], [1.242, 5.813, 20.981], [7.138, 7.534, 15.101], [3.043, 4.623, 19.384], [0.767, 1.185, 13.592], [7.206, 9.515, 15.021], [9.975, 4.486, 19.354], [3.001, 8.22, 22.993], [4.99, 2.107, 18.47], [6.642, 1.606, 19.28], [6.704, 10.064, 19.184], [6.501, 5.781, 22.941], [9.093, 4.525, 17.083], [6.501, 8.222, 22.998], [8.183, 5.498, 18.556], [6.506, 9.656, 21.47], [8.259, 0.565, 20.986], [8.519, 9.336, 18.453], [10.125, 2.715, 17.739], [6.499, 4.407, 21.467], [7.719, 3.508, 15.163], [9.998, 2.974, 22.994], [3.001, 0.531, 22.935], [8.252, 7.07, 22.569], [3.0, 2.972, 22.993], [2.454, 8.751, 16.3], [10.205, 9.9, 19.302], [1.253, 8.54, 21.171], [9.997, 5.782, 22.937], [3.004, 9.656, 21.468], [10.083, 2.546, 15.781], [7.54, 5.591, 14.187], [5.429, 9.07, 16.196], [1.22, 0.213, 19.324], [1.24, 1.503, 18.347], [1.378, 3.86, 17.571], [9.221, 3.972, 15.556], [5.079, 2.857, 14.286], [0.942, 7.074, 14.795], [1.91, 1.456, 11.733], [10.123, 1.639, 14.532], [9.923, 10.142, 12.708], [0.267, 5.962, 14.07], [4.01, 1.053, 14.762], [2.884, 2.665, 15.653], [10.112, 1.005, 11.135], [9.553, 7.599, 11.624], [4.21, 4.316, 17.135]]}, "structure_after_r2SCAN": {"cell_angstrom": [10.5, 10.5, 28.0], "elements": "O O Si O O O O Si Si O O Si O O O Si O O Si Si Si O O Si O O O Si O O Si Si O O O O O Si Si O O O Si Si O O Si O O Si O O O O O O O O O Si O Si Si O O O O Si Si O O Si O Hf O Hf O Hf Hf O O Hf Hf O O O O Hf O O O O O O O Hf O Hf O Hf O Hf O O Hf O O Hf O O O Hf O Hf O O O O O Hf O O O Hf O O O O Hf Hf O Hf Hf Hf O O O Hf O O O O O Hf O Tm O Be O O Be O O Tm Be Tm Be Tm O O O O", "tags": "011101000101001110010010000011001100010010101110111010100001101011110111112211121121222211222112111112122111222222221111121112121221121222211222111111111111111111", "positions_angstrom": [[2.293, 9.936, 6.978], [8.061, 0.502, 9.491], [4.146, 7.469, 11.201], [2.808, 5.154, 10.662], [10.026, 10.475, 7.183], [9.376, 4.896, 11.241], [7.614, 9.796, 5.874], [3.198, 8.731, 6.383], [0.568, 2.601, 8.451], [5.763, 0.462, 10.588], [9.346, 1.275, 5.086], [4.465, 10.378, 11.306], [1.461, 1.271, 8.459], [9.196, 4.045, 5.218], [5.734, 5.493, 14.779], [6.541, 6.36, 9.555], [7.988, 9.202, 12.548], [6.15, 9.936, 8.03], [1.002, 10.329, 7.877], [7.884, 4.204, 11.222], [3.392, 6.002, 7.26], [3.493, 7.612, 7.536], [7.288, 6.612, 12.343], [0.441, 7.893, 5.583], [5.853, 1.203, 6.068], [0.282, 7.858, 7.225], [1.754, 5.787, 7.326], [6.083, 5.442, 6.525], [7.517, 7.62, 10.032], [2.76, 4.339, 13.328], [0.398, 6.431, 8.035], [9.341, 2.633, 6.007], [7.087, 4.888, 10.009], [3.28, 2.678, 10.323], [2.081, 8.043, 5.311], [0.166, 2.857, 6.909], [4.703, 9.292, 5.902], [2.982, 4.015, 9.51], [6.062, 10.117, 6.413], [10.09, 9.16, 5.002], [3.845, 0.716, 12.535], [6.029, 2.026, 8.529], [2.173, 7.31, 15.879], [9.2, 10.286, 5.778], [0.962, 9.379, 9.197], [1.438, 3.822, 8.987], [2.044, 9.229, 10.372], [9.614, 5.577, 7.439], [1.454, 9.641, 11.796], [2.601, 5.456, 12.216], [9.688, 2.608, 9.239], [6.267, 6.156, 7.968], [3.642, 6.667, 12.512], [4.55, 5.86, 6.058], [3.227, 10.378, 10.21], [10.116, 6.56, 5.071], [7.469, 5.895, 5.752], [5.995, 3.833, 6.529], [8.076, 2.392, 6.986], [6.475, 0.584, 9.154], [4.811, 8.852, 11.729], [9.087, 5.544, 5.863], [8.991, 1.584, 10.243], [3.85, 4.76, 8.229], [0.995, 5.966, 12.297], [2.802, 7.822, 10.344], [5.116, 6.649, 10.244], [10.331, 6.192, 11.132], [6.465, 2.39, 7.011], [8.031, 2.549, 11.128], [0.368, 6.446, 9.633], [7.972, 7.833, 11.64], [6.912, 4.444, 19.254], [7.178, 2.339, 13.765], [5.117, 0.666, 20.869], [8.609, 1.928, 22.448], [6.228, 0.547, 14.279], [1.596, 5.458, 18.673], [3.955, 9.349, 17.541], [6.855, 3.079, 22.877], [8.64, 1.959, 18.232], [5.597, 7.052, 16.021], [10.355, 4.513, 21.346], [7.144, 4.1, 12.639], [5.117, 5.916, 20.864], [10.362, 0.637, 22.822], [1.606, 0.671, 20.865], [5.111, 7.175, 22.446], [4.585, 7.302, 17.928], [8.988, 7.486, 18.374], [10.365, 8.328, 22.875], [8.613, 8.644, 21.062], [5.114, 8.642, 21.057], [6.779, 6.115, 17.38], [3.953, 0.686, 16.82], [5.11, 1.928, 22.448], [8.864, 0.943, 13.997], [5.185, 5.426, 18.588], [9.848, 5.081, 14.369], [4.08, 4.378, 14.946], [3.523, 6.458, 15.482], [1.607, 1.928, 22.447], [1.583, 6.843, 17.336], [1.606, 3.395, 21.056], [1.608, 7.179, 22.442], [2.993, 9.902, 19.17], [8.598, 9.822, 16.456], [3.374, 2.536, 17.564], [6.866, 0.637, 22.82], [5.109, 3.39, 21.054], [3.359, 5.886, 22.808], [10.362, 9.765, 21.349], [8.605, 5.921, 20.865], [3.358, 4.509, 21.343], [8.607, 3.394, 21.058], [1.601, 5.919, 20.862], [7.329, 7.581, 14.976], [3.372, 4.665, 19.269], [0.899, 1.162, 13.531], [7.368, 9.562, 14.958], [10.313, 4.599, 19.225], [3.359, 8.326, 22.874], [5.316, 2.233, 18.358], [6.952, 1.703, 19.17], [7.04, 10.157, 19.089], [6.86, 5.886, 22.821], [9.328, 4.556, 16.969], [6.859, 8.327, 22.879], [8.497, 5.593, 18.435], [6.865, 9.761, 21.351], [8.617, 0.67, 20.867], [8.844, 9.428, 18.355], [10.431, 2.807, 17.638], [6.858, 4.512, 21.348], [7.935, 3.489, 15.047], [10.357, 3.08, 22.875], [3.359, 0.636, 22.816], [8.611, 7.176, 22.45], [3.358, 3.077, 22.873], [2.675, 8.843, 16.141], [10.553, 9.988, 19.178], [1.612, 8.645, 21.052], [10.356, 5.887, 22.818], [3.362, 9.761, 21.348], [10.313, 2.564, 15.693], [7.734, 5.602, 14.129], [5.628, 9.118, 16.095], [1.545, 0.3, 19.219], [1.553, 1.606, 18.27], [1.675, 3.967, 17.444], [9.429, 3.961, 15.458], [5.252, 2.866, 14.205], [1.096, 7.167, 14.701], [1.975, 1.451, 11.676], [10.267, 1.619, 14.476], [10.061, 10.064, 12.705], [0.447, 6.003, 14.018], [4.18, 1.059, 14.697], [3.107, 2.699, 15.605], [10.168, 0.931, 11.101], [9.644, 7.59, 11.613], [4.494, 4.4, 17.014]]}, "notes_on_the_results": {"known_limit": "Where our DFT code holds a lanthanide's 4f shell in the core, it uses pslibrary's PAW files with an added f projector. That projector was set by agreement with VASP, so a repeat in VASP isn't wholly independent. "}, "run_times": ["melt and quench of 2 cells with the learned potential PET-MAD, 64 runs (162 atoms): 2,083 to 5,245 s each on 4 vCPUs (AMD EPYC, Intel Xeon).", "r²SCAN relaxation in our DFT code, 128 runs (162 atoms): 116 to 1,040 s each on 16 vCPUs (AMD EPYC, Intel Xeon).", "HSE06 single point in our DFT code, 4 runs (162 atoms): 441 to 1,067 s each on 16 vCPUs (AMD EPYC, Intel Xeon)."]}